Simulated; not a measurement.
{"formula": "Rb3Bi3USe8", "space_group": "R-3m", "property": "relaxed structure and formation energy", "method": {"name": "r²SCAN+rVV10", "program": "dft", "known_error": "On compounds of Pa to Cm in our tests, with or without rVV10, it missed over 50 measured formation enthalpies by 0.07 to 0.08 eV per atom and 147 volumes by 2.2% on average. Its competing phases and elements may have used any of our builds. Put on one zero, their energies agreed within 0.13 meV per atom in nine of ten, but about one magnetic run in fifty ended in another state."}, "notes": ["A learned potential took the relaxation's first steps, and DFT finished it. No distortion of lower symmetry was looked for, except any that an order of spins or orbitals brings, so the crystal may be unstable against one.", "The values with spin–orbit coupling rest on a further run, with no atom moved and the spins started along c. All the others leave it out. With Pa to Cm we haven't tested the coupling's effect on the formation energy against measurement, and it can differ much between functionals and between programs.", "The hull is built from a list of measured and predicted phases of these elements, in the same method. Most of those were relaxed by a learned potential and then loosely by DFT, which in a few left the potential's cell as it was.", "In our tests the cohesive energies of Th to Cm missed by up to 1 eV per atom.", "Without spin–orbit coupling, which lowers free atoms of Tl, Pb, Bi and Po, the cohesive energy is too high.", "A label such as Se1 counts that element's sites, in the structure's order.", "The formation energy is relative to bcc Rb, rhombohedral Bi, α-U and trigonal Se.", "Our list of phases has no other structure of this formula, so none was compared.", "A partly filled 5f shell has several states in r²SCAN, and a calculation can end in one that is up to 0.1 eV per atom above the lowest, with another gap and another ranking of the magnetic orders.", "The moments on uranium are the spins alone, without the orbital moment, which opposes the spin and is usually as large or larger. The real moments on uranium, and their order, may be quite different, or they may vanish.", "Uranium has no stable isotope, so this crystal is radioactive.", "Its gap is called direct or indirect in the zone of the magnetic cell, which is twice as large as the crystal's primitive cell and folds its bands. r²SCAN puts the filled 5f levels of uranium too high and the empty ones too low, so the real gap may be much wider than r²SCAN's.", "Its band edges weren't searched for again with spin–orbit coupling, so its gap with that may be too wide. Its two gaps alone don't show whether spin–orbit coupling has inverted the bands.", "With spin–orbit coupling a gap in r²SCAN+rVV10 is usually too narrow, unless the bands are inverted, so it needn't be nearer the real one than the gap without.", "r²SCAN+rVV10 can choose the wrong magnetic order, or give one to a crystal that really has none."], "caution": "Some of these results are doubtful; see the notes after them.", "values": {"formation_energy_eV_per_atom": -1.038, "energy_above_hull_meV_per_atom": 4, "cohesive_energy_eV_per_atom": 3.55, "band_gap_eV": 1.0, "gap_is_direct": false, "least_direct_gap_eV": 1.04, "density_g_per_cm3": 5.81, "volume_Å3_per_atom": 33.4, "magnetic_order": "antiferromagnetic", "kind_of_order_is_decided_in_this_method": true, "net_moment_μB_per_formula_unit": 0.0, "formation_energy_with_spin_orbit_eV_per_atom": -0.976, "band_gap_with_spin_orbit_eV": 0.51, "dimensions_of_bonding": 3, "is_polar": false, "nearest_neighbours_Å": {"U–Se": 2.86, "Bi–Se": 2.95, "Rb–Se": 3.41}, "neighbours": {"Rb": "6 Se (2 at 3.41 and 4 at 3.43 Å) [RbSe₆ octahedron, angles 74 to 106°]", "Bi": "6 Se at 2.95 Å [BiSe₆ octahedron, angles 85 to 95°]", "U": "6 Se at 2.86 Å [USe₆ octahedron]", "Se1": "3 Bi at 2.95 Å and 3 Rb at 3.41 Å", "Se2": "1 U at 2.86 Å, 2 Bi at 2.95 Å and 2 Rb at 3.43 Å"}, "lowest_mixture_of_other_formulas": [{"formula": "Rb2Bi2USe6", "space_group": "C2/m", "share_of_atoms": 0.733, "formation_energy_eV_per_atom": -1.088, "structure_is_from": "Alexandria"}, {"formula": "RbBiSe2", "space_group": "R-3m", "share_of_atoms": 0.267, "formation_energy_eV_per_atom": -0.917, "structure_is_by_analogy": true}], "energy_above_that_mixture_meV_per_atom": 4}, "structure": {"cell": {"a": 8.468, "c": 24.206}, "sites": [["Rb", "9d", 0.5, 0, 0.5], ["Bi", "9e", 0.5, 0, 0], ["U", "3a", 0, 0, 0], ["Se", "6c", 0, 0, 0.265], ["Se", "18h", 0.1621, 0.8379, 0.0659]], "relaxed_in": "r²SCAN+rVV10", "before_relaxation": {"source": "a calculated one from the Alexandria database", "space_group": "R-3m", "cell": {"a": 8.582, "c": 24.633}, "sites": [["Rb", "9d", 0.5, 0, 0.5], ["Bi", "9e", 0.5, 0, 0], ["U", "3a", 0, 0, 0], ["Se", "6c", 0, 0, 0.266], ["Se", "18h", 0.1604, 0.8396, 0.0645]]}}, "notes_on_the_results": {"notes": ["Through its 6 Se, Bi shares edges with 4 Bi and 2 U. Through its 6 Se, U shares edges with 6 Bi. That count leaves out Rb.", "The relaxed crystal is itself among the listed phases, one from Alexandria.", "In its magnetic order, a distortion strains the crystal by up to 0.3%, which is averaged out in the structure that is given."]}, "run_times": {"relaxation_and_ground_state": ["The learned potential PET-OMat, first guess at the structure, which DFT may not use (15 atoms): 11 s on 4 vCPUs (AMD EPYC).", "r²SCAN+rVV10 single point (15 atoms, 25 k-points, spin-polarised): 2.7 min on 4 vCPUs (Intel Xeon).", "r²SCAN+rVV10 single point, 7 runs (spin-polarised): from 30 s (15 atoms, 50 k-points, light settings) to 21 min (30 atoms, 48 k-points) on 16 vCPUs (Intel Xeon), summing to 42 min.", "r²SCAN+rVV10 relaxation, 2 runs (spin-polarised): 3.4 min (15 atoms, 50 k-points, 6 steps) and 8.7 min (30 atoms, 18 k-points, 4 steps) on 16 vCPUs (Intel Xeon).", "r²SCAN+rVV10 relaxation (30 atoms, 18 k-points, spin-polarised, 4 steps): 9.6 min on 32 vCPUs (Intel Xeon).", "r²SCAN+rVV10 single point (15 atoms, 50 k-points, light settings): 31 s on 4 vCPUs (Intel Xeon).", "r²SCAN+rVV10 single point, 4 runs (30 atoms, spin-polarised): from 34 s (32 k-points, light settings) to 2.1 min (48 k-points) on 16 vCPUs (Intel Xeon), summing to 4.6 min.", "r²SCAN+rVV10 single point with band energies, 4 runs (30 atoms, spin-polarised): from 62 s (8 k-points, bands at 11 k-points) to 3.9 min (48 k-points, bands at 46 k-points) on 16 vCPUs (Intel Xeon), summing to 9.8 min.", "r²SCAN+rVV10+SOC single point with band energies (30 atoms, 8 k-points, bands at 11 k-points): 2.8 min on 16 vCPUs (Intel Xeon).", "Together these used 24 vCPU-hours."]}}